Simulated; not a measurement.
{"material": "amorphous SiO₂/largely crystalline HfO₂ with an oxide layer of Bi, at 10.9×10¹⁴ cations/cm²", "family": "thinner and thicker dipole layers between amorphous silica and largely crystalline hafnia", "design": {"dopant": "Bi", "codopant": null, "share": 50, "cations": 12}, "added_cations_1e14_per_cm2": {"Bi": 10.88}, "method": "Learned potentials made this structure. NEP89 quenched the two films, and PET-MAD relaxed them, and then, with every mass set to 25 u, melted the middle of the stack at 5000 K, held it at 3200 K for 4.5 ps, cooled it to 1400 K in 9 ps and then to 100 K, and relaxed it. r²SCAN at 500 eV (PAW, Γ point, dipole correction) then relaxed it for up to 12 steps, towards 0.12 eV/Å. Atoms tagged 0 stayed where the potentials put them, and those tagged 2 moved as one body. The undoped stacks' and crystalline oxides' values were calculated beforehand in the DFT code, with the same PAW files. A threshold shift is the vacuum step of a blank, which is the same stack with a layer of HfO₂, less this stack's. The blank's layer has as many cations as this one. What HSE06 adds to the blank is taken from a blank with eight. No cell was tested for whether bonds still join the silica to the hafnia.", "check_against_measurements": "At this dose the method failed its check. With La, Al and Y, mean shifts from the blank were 0.37 V off, where predicting no shift gives 0.29, though the three came out in the measured order. From the stack with no layer, which wasn't the check's zero, they were 0.20 V off. The measured values were interpolated or scaled from other doses, and the other elements and quantities are unchecked at this one. No measured shift was compared for Bi.", "limits": "There is no silicon channel, gate metal or fixed charge, and the layer was put at the interface by hand. The potentials have no explicit long-range electrostatics. PET-MAD's energies favour large dipoles more than r²SCAN's do, so it probably exaggerates differences between layers. The slab's free faces can set its gap. The melt's height is fixed by an assumed volume for each oxide, which the added thickness mostly repeats.", "note": "This is one small glass. Its step scatters from glass to glass by 0.6 to 1.2 V, depending on the layer, so only the mean of many is a prediction. A state's shares are as the DFT code divides it among the atoms, and another division would give other shares.", "zero_of_the_shifts": "The blank only adds HfO₂ to HfO₂, which should shift nothing, yet its vacuum step lies 0.41 ± 0.05 V from that of the stack with no layer, for an unknown cause. So the zero of these shifts is unsure by about that much, and those from the blank were mostly more negative than the measured ones.", "threshold_shift_of_all_cells_V": {"mean": -0.987, "standard_error": 0.062, "cells": 127, "mean_from_the_stack_with_no_layer": -0.577}, "r2SCAN": {"vacuum_step_hafnia_less_silica_eV": -1.25, "slab_gap_eV": 3.623, "highest_filled_state_shares": {"Si": 0.01, "O": 0.83, "Hf": 0.03, "Bi": 0.14}, "lowest_empty_state_shares": {"Si": 0.02, "O": 0.45, "Hf": 0.02, "Bi": 0.51}, "threshold_shift_V": -0.374, "largest_force_left_eV_per_angstrom": 0.051, "dopants": {"Bi": {"effective_coordination_number": 3.88, "oxygen_bond_angstrom": 2.212, "share_of_its_oxygens_on_Si": 0.47, "share_of_its_oxygens_on_Hf": 0.44}}, "Si_O_Si_bridges": 41, "oxygens_on_one_Si": 15, "O_O_bonds": 0}, "structure_from_the_learned_potentials": {"cell_angstrom": [10.5, 10.5, 31.0], "elements": "Si Si O O O O Si Si O Si Si Si O O Si O O O O O Si Si Si O Si Si O O Si Si O Si O O O O O Si Si O O O O O O O O O O O Si O Si O O O Si O O O Si O O O O O O O O Si Si O O O O O Hf Hf Hf O O O Hf O O O O O Hf O Hf O Hf O O O O Hf O O Hf O Hf Hf Hf O O Hf Hf O Hf O O O O O Hf O O O O O Hf Hf Hf O Hf O Hf O O O O O O Hf O O O O O Hf O Hf Bi Bi O O O O Bi Bi Bi O O Bi O O O O Bi Bi O O Bi Bi O O O Bi Bi O O O", "tags": "111011101000100000101010100111110001000011100110010010100101111001100101112111111212122221212121122212221112112222121112212121122211112222221121111111111111111111111111111111", "positions_angstrom": [[0.582, 1.496, 10.452], [8.24, 0.958, 9.247], [1.801, 5.653, 9.545], [2.651, 1.291, 7.222], [3.341, 9.356, 11.39], [9.763, 3.832, 13.633], [2.711, 9.667, 12.906], [8.625, 1.405, 6.112], [8.017, 6.075, 11.369], [2.862, 2.906, 7.152], [1.826, 6.92, 8.505], [10.411, 3.842, 6.062], [4.874, 5.055, 13.118], [6.499, 3.457, 7.385], [7.624, 4.631, 7.43], [4.256, 3.054, 6.231], [7.015, 5.874, 6.606], [8.949, 10.359, 5.69], [9.202, 1.863, 15.516], [7.37, 8.236, 5.564], [10.39, 3.568, 12.195], [3.783, 0.12, 7.259], [2.293, 4.101, 9.872], [3.461, 9.398, 6.228], [7.758, 2.015, 14.729], [7.291, 8.768, 8.77], [8.755, 1.414, 7.755], [5.6, 8.769, 16.343], [6.844, 2.283, 11.804], [7.985, 4.64, 10.596], [0.31, 1.988, 11.986], [4.181, 5.556, 11.722], [2.096, 7.242, 5.359], [6.136, 8.044, 7.88], [7.091, 1.838, 5.626], [10.426, 6.826, 13.915], [9.135, 4.276, 6.975], [0.604, 6.722, 5.846], [6.324, 7.329, 6.416], [3.176, 3.6, 8.61], [1.165, 2.905, 9.82], [1.168, 4.552, 11.975], [5.368, 1.75, 12.17], [7.843, 4.937, 8.993], [9.776, 2.42, 5.48], [7.242, 8.16, 10.253], [1.771, 8.288, 9.434], [1.421, 3.504, 6.645], [3.222, 7.095, 7.682], [9.729, 0.774, 9.904], [3.409, 7.758, 6.204], [8.639, 8.682, 7.811], [6.733, 7.089, 11.35], [4.869, 7.239, 5.695], [3.566, 9.012, 14.158], [10.0, 7.893, 5.581], [8.78, 8.806, 6.162], [1.713, 0.381, 10.18], [7.026, 10.352, 9.018], [6.805, 3.881, 11.429], [2.554, 4.416, 17.213], [5.344, 6.358, 10.868], [6.568, 7.636, 12.868], [5.224, 0.85, 7.035], [3.758, 9.966, 8.72], [3.886, 1.006, 19.836], [3.534, 4.274, 10.954], [0.204, 5.249, 5.226], [0.657, 6.54, 7.463], [2.68, 9.617, 9.916], [5.748, 2.313, 6.513], [7.809, 1.899, 13.073], [6.663, 0.824, 20.23], [6.162, 4.234, 20.092], [7.966, 2.533, 25.769], [9.176, 2.277, 21.372], [7.243, 6.093, 20.136], [4.835, 4.345, 21.661], [4.719, 7.737, 21.623], [3.582, 6.03, 21.94], [2.805, 2.926, 18.035], [2.716, 6.038, 25.763], [10.277, 7.918, 21.534], [10.408, 2.536, 25.712], [1.925, 5.603, 18.133], [7.968, 6.032, 25.764], [2.71, 9.537, 25.766], [10.362, 7.789, 23.755], [9.113, 7.785, 25.342], [0.68, 7.444, 19.817], [6.526, 9.533, 24.242], [1.153, 1.05, 19.961], [9.114, 0.782, 25.344], [9.334, 9.839, 20.824], [7.639, 4.28, 23.952], [6.067, 7.858, 20.122], [6.264, 6.072, 18.258], [3.86, 0.784, 25.342], [5.112, 0.783, 23.757], [7.641, 0.781, 23.956], [2.537, 2.606, 20.21], [5.112, 7.782, 23.755], [3.86, 7.786, 25.339], [3.862, 4.285, 25.344], [0.038, 0.772, 21.594], [6.334, 9.571, 22.104], [0.998, 4.121, 20.108], [1.276, 6.038, 24.236], [7.436, 9.364, 20.344], [3.539, 4.397, 20.053], [6.526, 6.032, 24.241], [7.64, 7.784, 23.954], [5.112, 4.283, 23.759], [10.363, 0.784, 23.756], [1.031, 9.5, 22.097], [10.409, 6.037, 25.709], [2.214, 5.981, 20.258], [3.802, 2.535, 21.818], [6.32, 2.588, 22.11], [2.39, 7.788, 23.948], [2.391, 0.787, 23.95], [3.831, 9.614, 21.59], [6.525, 2.53, 24.242], [7.512, 2.739, 20.312], [1.274, 9.538, 24.237], [1.138, 2.531, 22.126], [5.057, 0.842, 21.591], [10.404, 9.538, 25.711], [1.277, 2.536, 24.239], [2.715, 2.537, 25.768], [7.94, 2.724, 18.353], [8.772, 7.724, 16.067], [8.509, 7.018, 18.678], [8.389, 7.524, 21.22], [5.151, 9.533, 25.709], [9.113, 4.281, 25.339], [5.157, 2.533, 25.716], [5.159, 6.037, 25.715], [7.961, 9.533, 25.774], [2.391, 4.286, 23.952], [6.189, 6.021, 22.025], [10.283, 4.107, 21.634], [10.363, 4.282, 23.754], [7.105, 7.624, 17.207], [2.283, 1.626, 16.287], [3.099, 8.462, 16.205], [3.06, 6.638, 12.205], [9.274, 4.958, 16.569], [4.102, 2.045, 15.408], [7.292, 9.451, 18.26], [5.895, 4.37, 16.988], [3.776, 2.53, 13.288], [0.954, 6.751, 11.962], [3.918, 5.01, 16.552], [2.628, 0.748, 13.22], [5.878, 0.267, 17.091], [6.851, 0.796, 15.302], [1.237, 8.966, 12.919], [0.958, 8.775, 16.099], [3.332, 10.259, 17.254], [10.307, 6.854, 17.573], [8.571, 5.332, 14.511], [1.556, 3.814, 16.076], [6.468, 6.107, 15.728], [9.738, 2.972, 17.214], [2.626, 9.705, 19.749], [8.638, 4.662, 20.65], [9.377, 3.918, 10.936], [7.192, 3.519, 15.077], [10.078, 8.844, 14.512], [5.099, 6.908, 14.219], [3.426, 7.572, 19.963], [0.766, 6.026, 21.994], [7.464, 1.81, 10.372]]}, "structure_after_r2SCAN": {"cell_angstrom": [10.5, 10.5, 31.0], "elements": "Si Si O O O O Si Si O Si Si Si O O Si O O O O O Si Si Si O Si Si O O Si Si O Si O O O O O Si Si O O O O O O O O O O O Si O Si O O O Si O O O Si O O O O O O O O Si Si O O O O O Hf Hf Hf O O O Hf O O O O O Hf O Hf O Hf O O O O Hf O O Hf O Hf Hf Hf O O Hf Hf O Hf O O O O O Hf O O O O O Hf Hf Hf O Hf O Hf O O O O O O Hf O O O O O Hf O Hf Bi Bi O O O O Bi Bi Bi O O Bi O O O O Bi Bi O O Bi Bi O O O Bi Bi O O O", "tags": "111011101000100000101010100111110001000011100110010010100101111001100101112111111212122221212121122212221112112222121112212121122211112222221121111111111111111111111111111111", "positions_angstrom": [[0.575, 1.41, 10.342], [8.25, 0.933, 9.213], [1.836, 5.646, 9.504], [2.651, 1.291, 7.222], [3.479, 9.351, 11.316], [10.085, 4.021, 13.42], [2.783, 9.686, 12.783], [8.625, 1.405, 6.112], [8.117, 6.094, 11.342], [2.862, 2.906, 7.152], [1.826, 6.92, 8.505], [10.411, 3.842, 6.062], [4.964, 5.002, 13.001], [6.499, 3.457, 7.385], [7.624, 4.631, 7.43], [4.256, 3.054, 6.231], [7.015, 5.874, 6.606], [8.949, 10.359, 5.69], [9.428, 1.893, 15.22], [7.37, 8.236, 5.564], [10.526, 3.528, 11.981], [3.783, 0.12, 7.259], [2.244, 4.055, 9.931], [3.461, 9.398, 6.228], [7.95, 2.016, 14.511], [7.291, 8.768, 8.77], [8.755, 1.414, 7.755], [5.558, 8.819, 16.15], [6.939, 2.303, 11.697], [8.055, 4.659, 10.565], [0.315, 1.926, 11.872], [4.291, 5.507, 11.595], [2.096, 7.242, 5.359], [6.136, 8.044, 7.88], [7.091, 1.838, 5.626], [10.514, 6.904, 13.766], [9.135, 4.276, 6.975], [0.604, 6.722, 5.846], [6.324, 7.329, 6.416], [3.176, 3.6, 8.61], [1.158, 2.761, 9.63], [1.383, 4.343, 11.538], [5.498, 1.72, 12.098], [7.843, 4.937, 8.993], [9.776, 2.42, 5.48], [7.328, 8.173, 10.249], [1.78, 8.259, 9.467], [1.421, 3.504, 6.645], [3.222, 7.095, 7.682], [9.708, 0.642, 9.881], [3.409, 7.758, 6.204], [8.639, 8.682, 7.811], [6.805, 7.087, 11.319], [4.869, 7.239, 5.695], [3.579, 9.049, 14.057], [10.0, 7.893, 5.581], [8.78, 8.806, 6.162], [1.701, 0.284, 10.18], [7.026, 10.352, 9.018], [6.899, 3.915, 11.433], [2.738, 4.49, 16.711], [5.45, 6.343, 10.779], [6.59, 7.612, 12.824], [5.224, 0.85, 7.035], [3.758, 9.966, 8.72], [4.003, 1.122, 19.398], [3.687, 4.233, 10.83], [0.204, 5.249, 5.226], [0.657, 6.54, 7.463], [2.716, 9.584, 9.898], [5.748, 2.313, 6.513], [8.004, 1.904, 12.867], [6.813, 0.955, 19.741], [6.346, 4.342, 19.646], [8.14, 2.685, 25.269], [9.34, 2.436, 20.942], [7.449, 6.219, 19.732], [4.998, 4.477, 21.174], [4.903, 7.894, 21.115], [3.762, 6.188, 21.414], [2.93, 3.034, 17.594], [2.89, 6.189, 25.263], [10.458, 8.062, 21.056], [10.582, 2.687, 25.212], [2.122, 5.712, 17.603], [8.142, 6.183, 25.264], [2.883, 9.688, 25.266], [10.535, 7.94, 23.255], [9.286, 7.936, 24.842], [0.854, 7.567, 19.326], [6.699, 9.684, 23.742], [1.254, 1.25, 19.441], [9.287, 0.934, 24.844], [9.53, 9.973, 20.302], [7.813, 4.431, 23.452], [6.255, 8.001, 19.61], [6.492, 6.12, 17.888], [4.034, 0.936, 24.842], [5.286, 0.934, 23.257], [7.815, 0.932, 23.456], [2.689, 2.753, 19.75], [5.286, 7.934, 23.255], [4.034, 7.937, 24.839], [4.036, 4.436, 24.843], [0.186, 0.93, 21.092], [6.526, 9.711, 21.602], [1.167, 4.284, 19.602], [1.45, 6.189, 23.736], [7.633, 9.493, 19.85], [3.722, 4.524, 19.557], [6.7, 6.183, 23.741], [7.814, 7.936, 23.454], [5.286, 4.435, 23.259], [10.537, 0.936, 23.256], [1.205, 9.666, 21.596], [10.582, 6.188, 25.209], [2.413, 6.123, 19.733], [3.978, 2.683, 21.349], [6.492, 2.713, 21.632], [2.564, 7.94, 23.448], [2.565, 0.939, 23.45], [4.013, 9.737, 21.147], [6.699, 2.682, 23.742], [7.684, 2.854, 19.873], [1.447, 9.689, 23.736], [1.322, 2.684, 21.619], [5.216, 0.968, 21.106], [10.578, 9.689, 25.211], [1.45, 2.688, 23.738], [2.888, 2.688, 25.268], [8.113, 2.807, 17.916], [8.811, 7.822, 15.685], [8.644, 7.312, 18.314], [8.572, 7.665, 20.825], [5.324, 9.684, 25.209], [9.287, 4.433, 24.839], [5.33, 2.684, 25.216], [5.332, 6.188, 25.215], [8.135, 9.685, 25.274], [2.564, 4.438, 23.452], [6.363, 6.171, 21.545], [10.475, 4.266, 21.14], [10.536, 4.434, 23.253], [7.179, 7.745, 16.864], [2.374, 1.636, 15.938], [3.148, 8.467, 16.063], [3.157, 6.583, 12.114], [9.388, 5.055, 16.233], [4.263, 1.957, 15.161], [7.455, 9.644, 17.786], [6.091, 4.382, 16.689], [3.876, 2.544, 13.098], [1.078, 6.79, 11.844], [4.136, 5.06, 16.097], [2.647, 0.766, 13.074], [5.947, 0.378, 16.763], [7.078, 0.763, 15.058], [1.326, 8.93, 12.679], [0.969, 8.868, 15.862], [3.311, 10.307, 17.028], [10.419, 6.971, 17.165], [8.683, 5.421, 14.187], [1.794, 3.86, 15.55], [6.628, 6.138, 15.425], [9.929, 3.096, 16.863], [2.709, 9.845, 19.333], [8.847, 4.791, 20.123], [9.456, 3.931, 10.809], [7.371, 3.513, 14.854], [10.103, 8.952, 14.267], [5.077, 6.825, 14.117], [3.606, 7.736, 19.418], [0.958, 6.173, 21.502], [7.499, 1.913, 10.228]]}, "run_times": ["melt and quench of 2 cells with the learned potential PET-MAD, 64 runs (174 atoms): 2,103 to 5,799 s each on 4 vCPUs (AMD EPYC, Intel Xeon).", "r²SCAN relaxation, 127 runs (174 atoms): 125 to 728 s each on 16 vCPUs (AMD EPYC, Intel Xeon).", "HSE06 single point, 4 runs (174 atoms): 515 to 901 s each on 16 vCPUs (AMD EPYC)."]}